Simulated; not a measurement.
{"formula": "Na3Ba2NpO6", "space_group": "C2/m", "property": "magnetic ground state among collinear orders", "method": {"name": "r²SCAN+U (U = 1 eV on Np)", "program": "dft", "known_error": "Our tests don't give its error for the magnetic order of a compound of Np or Pu, and it can choose the wrong order, or give one to a crystal that really has none."}, "notes": ["The moments are spins alone, and a site's is that within a sphere whose radius is about 0.4 of its atom's shortest bond.", "A label such as O2 counts that element's sites, in the structure's order.", "The values with spin–orbit coupling rest on a further run, with no atom moved and the spins started along c. All the others leave it out. A small change in an actinide's spin doesn't show that the coupling matters little.", "The moments on neptunium are the spins alone, without the orbital moment, which opposes the spin and is usually as large or larger. The real moments on neptunium, and their order, may be quite different, or they may vanish.", "With spin–orbit coupling a gap in r²SCAN+U is usually too narrow, so it needn't be nearer the real one than the gap without."], "caution": "Some of these results are doubtful; see the notes after them.", "values": {"magnetic_order": "ferromagnetic", "kind_of_order_is_decided_in_this_method": false, "net_moment_μB_per_formula_unit": 2.0, "magnetisation_T": 0.11, "site_moments_μB": {"Np": 1.86, "O2": -0.05}, "with_spin_orbit": {"sizes_of_spin_moments_μB": {"Np": 1.71}, "net_spin_moment_μB_per_formula_unit": 1.87}, "without_it_on_the_same_k_points": {"sizes_of_spin_moments_μB": {"Np": 1.86}, "net_spin_moment_μB_per_formula_unit": 2.0}, "list_of_orders": [{"order": "parallel spins", "energy_meV_per_magnetic_atom": 0}, {"order": "spins opposed in all of the Np–Np pairs at 5.90 Å, none at 6.39 Å and none at 6.59 Å", "energy_meV_per_magnetic_atom": 0.0}, {"order": "spins opposed in all of the Np–Np pairs at 5.90 Å, all at 6.39 Å and half at 6.59 Å", "energy_meV_per_magnetic_atom": 0.2}, {"order": "spins opposed in none of the Np–Np pairs at 5.90 Å, all at 6.39 Å and half at 6.59 Å", "energy_meV_per_magnetic_atom": 0.2}]}, "structure": {"cell": {"a": 6.389, "b": 11.537, "c": 5.903, "beta": 109.73}, "sites": [["Na", "2a", 0, 0, 0], ["Na", "4g", 0, 0.3703, 0], ["Ba", "4h", 0, 0.1696, 0.5], ["Np", "2d", 0, 0.5, 0.5], ["O", "4i", 0.2748, 0, 0.7112], ["O", "8j", 0.2049, 0.3672, 0.724]], "relaxed_in": "r²SCAN+U (U = 1 eV on Np)", "starting_structure": "a calculated one from the Alexandria database"}, "ground_state": {"method": "r²SCAN+U", "program": "dft", "energy_above_hull_meV_per_atom": 46}, "notes_on_the_results": {"notes": ["By their coarse meshes of k-points, the list's energies can be several meV off.", "The lowest orders that were compared lie within 1 meV per magnetic atom of each other, so in this method the crystal would order only below about 10 K, if at all, unless other pairs of spins couple more strongly.", "The magnetic order is undecided, since the lowest states are too close to rank with confidence. One of them has opposed spins and no net moment, and the values are for another.", "This is the lowest state found from seven collinear starts. The list's distances and energies, per Np, are from rougher runs with fewer k-points, on the structure relaxed from parallel spins. With the full k-points, and relaxed only where that promised a gain, the best other state lies within 0.1 meV per Np of it. The gap depends on the order: in r²SCAN+U and on the same k-points, another state, with opposed spins and no net moment, has a gap that is 0.19 eV wider. The list leaves out further states, from +0.5 up.", "The electrons with a U may settle in several states, and this is the lowest that a search found in this cell."]}}